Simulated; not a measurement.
{"formula": "Rb3KU2Se6", "space_group": "C2/m", "property": "Bader charges", "method": {"name": "r²SCAN+rVV10, with Bader's analysis of the density", "program": "our DFT code", "known_error": "In our tests on over 100 crystals, our DFT code's and VASP's mean charges of an element differed by 0.01 e in the median, and by about 0.3 e at most, in perchlorates, where our DFT code's match a calculation with all the electrons."}, "notes": ["A Bader charge is not an oxidation state: in a salt it's usually smaller, and in an alloy it also counts how the atoms share the space.", "Our own script averages the atoms' charges, and gives any maximum of the density on a bond between two like atoms of a non-metal or metalloid to those atoms.", "The values leave out spin–orbit coupling.", "The remaining notes are on the crystal's structure and ground state.", "A partly filled 5f shell has several states in r²SCAN, and a calculation can end in one that is up to 0.1 eV per atom above the lowest, with another gap and another ranking of the magnetic orders.", "The ground state's moments on uranium are the spins alone, without the orbital moments that spin–orbit coupling brings. The real moments on uranium, and their order, may be quite different, or they may vanish.", "r²SCAN puts the filled 5f levels of uranium too high and the empty ones too low, so the real gap may be much wider than r²SCAN's.", "With spin–orbit coupling a gap in r²SCAN+rVV10 is usually too narrow, so it needn't be nearer the real one than the gap without.", "r²SCAN+rVV10 can choose the wrong magnetic order, or give one to a crystal that really has none."], "values": {"mean_charges_e": {"Rb": 0.79, "K": 0.79, "U": 1.99, "Se": -1.19}, "mean_basin_volumes_Å3": {"Rb": 29.4, "K": 20.9, "U": 21.6, "Se": 40.0}}, "structure": {"cell": {"a": 19.98, "b": 4.354, "c": 9.426, "beta": 106.7}, "sites": [["Rb", "2a", 0, 0, 0], ["Rb", "4i", 0.3459, 0, 0.6657], ["K", "2c", 0, 0, 0.5], ["U", "4i", 0.3317, 0, 0.1685], ["Se", "4i", 0.173, 0, 0.6361], ["Se", "4i", 0.1803, 0, 0.0525], ["Se", "4i", 0.4718, 0, 0.2396]], "relaxed_in": "r²SCAN+rVV10", "starting_structure": "a calculated one from the Alexandria database"}, "ground_state": {"method": "r²SCAN+rVV10", "program": "our DFT code", "energy_above_hull_meV_per_atom": 15, "magnetic_order": "antiferromagnetic"}, "run_times": {"this_property": ["Our DFT code, r²SCAN+rVV10 single point with Bader charges (12 atoms, 108 k-points, spin-polarised): 8.7 min on 16 vCPUs (Intel Xeon)."]}}